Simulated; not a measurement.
{"formula": "LiGd2IrO6", "space_group": "P2_1/c", "property": "relaxed structure and formation energy", "method": {"name": "r²SCAN", "program": "our DFT code", "known_error": "On oxides and halides in our tests, it missed measured formation enthalpies by 0.07 eV per atom and volumes by 1% on average. Its competing phases and elements may have used any of our builds. Put on one zero, their energies agreed within 0.13 meV per atom in nine of ten, but about one magnetic run in fifty ended in another state."}, "notes": ["A learned potential took the relaxation's first steps, and DFT finished it. No distortion of lower symmetry was looked for, except any that an order of spins or orbitals brings, so the crystal may be unstable against one.", "The values with spin–orbit coupling rest on a further run, with no atom moved and the spins started along c. All the others leave it out. In our tests on six compounds, our DFT code and VASP differed by 0.01 eV per atom on average in the coupling's effect on the formation energy.", "The hull is built from a list of measured and predicted phases of these elements, in the same method. Most of those were relaxed by a learned potential and then loosely by DFT, which in a few left the potential's cell as it was.", "In our tests the cohesive energies of 22 transition metals missed by 0.4 eV per atom on average, and a compound carries its elements' errors in proportion.", "A label such as O1 counts that element's sites, in the structure's order.", "The formation energy is relative to bcc Li, ferromagnetic hcp Gd, fcc Ir and O₂ molecules.", "Our list of phases has no other structure of this formula, so none was compared.", "Its two gaps alone don't show whether spin–orbit coupling has inverted the bands.", "Without a U, r²SCAN can turn an insulating oxide or halide with moments into a metal.", "The magnetic orders were compared without spin–orbit coupling, which is strong on Ir, and can change which is lowest.", "r²SCAN can give a metal moments that are too large, or that the real one lacks, and can choose the wrong order."], "caution": "Some of these results are doubtful; see the notes after them.", "structure": {"cell": {"a": 5.305, "b": 5.711, "c": 9.162, "beta": 123.47}, "sites": [["Li", "2a", 0, 0, 0], ["Gd", "4e", 0.2254, 0.0782, 0.7447], ["Ir", "2d", 0.5, 0, 0.5], ["O", "4e", 0.139, 0.1847, 0.4464], ["O", "4e", 0.2747, 0.7114, 0.4437], ["O", "4e", 0.3595, 0.0372, 0.2504]], "relaxed_in": "r²SCAN", "before_relaxation": {"source": "a guess, made by putting other elements into another crystal's structure, and relaxing or resizing it with learned potentials", "space_group": "P2_1/c", "cell": {"a": 5.317, "b": 5.716, "c": 9.186, "beta": 123.81}, "sites": [["Li", "2a", 0, 0, 0], ["Gd", "4e", 0.2268, 0.0799, 0.7463], ["Ir", "2d", 0.5, 0, 0.5], ["O", "4e", 0.1376, 0.1843, 0.4468], ["O", "4e", 0.272, 0.7093, 0.4434], ["O", "4e", 0.359, 0.0351, 0.25]]}}, "values": {"formation_energy_eV_per_atom": -2.544, "energy_above_hull_meV_per_atom": 0, "cohesive_energy_eV_per_atom": 5.92, "band_gap_eV": 0.0, "states_at_fermi_level_per_eV_per_atom": 0.07, "unenhanced_sommerfeld_coefficient_mJ_per_K2_per_mol_of_atoms": 0.16, "density_g_per_cm3": 8.75, "volume_Å3_per_atom": 11.58, "magnetic_order": "ferrimagnetic", "kind_of_order_is_decided_in_this_method": false, "net_moment_μB_per_formula_unit": 12.0, "formation_energy_with_spin_orbit_eV_per_atom": -2.558, "band_gap_with_spin_orbit_eV": 0.18, "dimensions_of_bonding": 3, "is_polar": false, "nearest_neighbours_Å": {"Ir–O": 1.93, "Li–O": 2.03, "Gd–O": 2.27}, "neighbours": {"Li": "6 O (2 at 2.03, 2 at 2.10 and 2 at 2.16 Å) [LiO₆ octahedron, angles 87 to 93°]", "Gd": "8 O at 2.27 to 2.72 Å [1 more O at 3.20 Å]", "Ir": "6 O (2 at 1.93, 2 at 1.99 and 2 at 2.00 Å) [IrO₆ octahedron]", "O1": "1 Ir at 2.00 Å, 1 Li at 2.10 Å and 3 Gd (1 at 2.31, 1 at 2.53 and 1 at 2.58 Å)", "O2": "1 Ir at 1.93 Å, 1 Li at 2.16 Å and 3 Gd (1 at 2.37, 1 at 2.53 and 1 at 2.72 Å)", "O3": "1 Ir at 1.99 Å, 1 Li at 2.03 Å and 2 Gd at 2.27 and 2.30 Å"}, "shortest_distances_of_other_pairs_Å": {"Li–Gd": 3.05, "Gd–Ir": 3.1, "Gd–Gd": 3.76, "Li–Ir": 3.82}, "lowest_mixture_of_other_formulas": [{"formula": "Gd6IrO12", "space_group": "R-3", "share_of_atoms": 0.475, "formation_energy_eV_per_atom": -3.149, "structure_is_by_analogy": true}, {"formula": "Gd2Ir2O7", "space_group": "Fd-3m", "share_of_atoms": 0.275, "formation_energy_eV_per_atom": -2.24, "structure_is_by_analogy": true}, {"formula": "Li4IrO5", "space_group": "P-1", "share_of_atoms": 0.25, "formation_energy_eV_per_atom": -1.69, "structure_is_by_analogy": true}], "energy_above_that_mixture_meV_per_atom": -10}, "notes_on_the_results": {"notes": ["The states at the Fermi level are averaged over about 0.1 eV. Its bands overlap so little that this average may be what gives it most of them, so they and the Sommerfeld coefficient are only rough.", "Through its 6 O, Li shares faces with 2 Gd, edges with 4 Gd, and corners with 2 Gd and 6 Ir. Through its 8 O, Gd shares faces with 1 Li and 1 Ir, edges with 2 Li, 4 Gd and 2 Ir, and corners with 1 Li, 6 Gd and 1 Ir. Through its 6 O, Ir shares faces with 2 Gd, edges with 4 Gd, and corners with 6 Li and 2 Gd.", "The relaxed crystal is itself among the listed phases, one built by analogy with a form of LiSm₂IrO₆.", "The magnetic order is undecided, since the lowest states are too close to rank with confidence.", "The gap depends on the order: in r²SCAN and on the same k-points, another state, with opposed spins and no net moment, has a gap of 0.26 eV.", "Any gap is under 0.05 eV, as the valence and conduction bands touch or nearly do.", "By the formula's charges, its Ir has four 5d electrons, and in an octahedron spin–orbit coupling usually leaves such an ion with no moment (J = 0). So the real crystal may well have no moments on Ir, and no order of them. In our tests K₂OsBr₆ and Ba₂YIrO₆ kept their moments even with the coupling, though both are really non-magnetic (Warzanowski et al., doi:10.1103/PhysRevB.108.125120, 2023; and Hammerath et al., arXiv:1707.06027, 2017)."]}, "run_times": {"relaxation_and_ground_state": ["The learned potential PET-OMat, first guess at the structure, which DFT may not use (20 atoms): 8 s on 4 vCPUs (AMD EPYC).", "Our DFT code, r²SCAN single point (20 atoms, 48 k-points, spin-polarised): 31 s on 4 vCPUs (Intel Xeon).", "Our DFT code, r²SCAN single point, 26 runs (spin-polarised): from 8 s (20 atoms, 90 k-points, light settings) to 1.8 min (40 atoms, 210 k-points) on 16 vCPUs, summing to 13 min.", "Our DFT code, r²SCAN relaxation, 3 runs (spin-polarised): from 63 s (20 atoms, 168 k-points, 13 steps) to 2.4 min (40 atoms, 210 k-points, 5 steps) on 16 vCPUs, summing to 5.5 min.", "Our DFT code, r²SCAN single point with band energies, 4 runs (20 atoms, 420 k-points, spin-polarised): from 59 s (bands at 36 k-points) to 99 s (bands at 274 k-points) on 16 vCPUs (Intel Xeon), summing to 5.1 min.", "Our DFT code, r²SCAN single point with density of states (20 atoms, 90 k-points, 720-point k-mesh for the density of states, spin-polarised): 2.3 min on 16 vCPUs (Intel Xeon).", "Our DFT code, r²SCAN+SOC single point with density of states (20 atoms, 90 k-points, 720-point k-mesh for the density of states): 23 min on 16 vCPUs (Intel Xeon).", "Our DFT code, r²SCAN+SOC single point with band energies, 2 runs (20 atoms, 90 k-points): 60 s (bands at 22 k-points) and 84 s (with a search for the band edges over many further k-points) on 16 vCPUs (Intel Xeon).", "Together these used 14 vCPU-hours."]}}